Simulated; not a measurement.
{"material": "amorphous SiO₂/largely crystalline HfO₂ with an oxide layer of 50% Sc and 50% W", "family": "dipole layers between amorphous silica and largely crystalline hafnia", "design": {"dopant": "W", "codopant": "Sc", "share": 50}, "added_cations_1e14_per_cm2": {"Sc": 3.63, "W": 3.63}, "method": "Learned potentials made this structure. NEP89 quenched the two films, and PET-MAD relaxed them, and then, with every mass set to 25 u, melted the middle of the stack at 5000 K, held it at 3200 K for 4.5 ps, cooled it to 1400 K in 9 ps and then to 100 K, and relaxed it. r²SCAN at 500 eV (PAW, Γ point, dipole correction) then relaxed it for up to 12 steps, towards 0.12 eV/Å. Atoms tagged 0 stayed where the potentials put them, and those tagged 2 moved as one body. The undoped stacks' and crystalline oxides' values were calculated beforehand in the DFT code, with the same PAW files. A threshold shift is the vacuum step of a blank, which is the same stack with a layer of HfO₂, less this stack's.", "check_against_measurements": "This method missed its check: for six elements, differences between mean shifts were 0.32 V off, where 0.25 was allowed and predicting no change gives 0.44. That supports a large change's direction, and not its size. The other quantities are unchecked. Measured with Sc alone, in other stacks: −0.05 V for a whole film of its oxide, with fixed charge taken out (Adachi et al., ECS Transactions 11(4), 157, 2007). No measured shift was compared for W.", "limits": "There is no silicon channel, gate metal or fixed charge, and the layer was put at the interface by hand. The potentials have no explicit long-range electrostatics. PET-MAD's energies favour large dipoles more than r²SCAN's do, so it probably exaggerates differences between layers. The slab's free faces can set its gap. The melt's height is fixed by an assumed volume for each oxide, which the added thickness mostly repeats.", "note": "This is one small glass. Its step scatters from glass to glass by 0.6 to 1.2 V, depending on the layer, so only the mean of many is a prediction. A state's shares are as the DFT code divides it among the atoms, and another division would give other shares.", "zero_of_the_shifts": "The blank only adds HfO₂ to HfO₂, which should shift nothing, yet its vacuum step lies 0.26 ± 0.05 V from that of the stack with no layer, for an unknown cause. So the zero of these shifts is unsure by about that much, and those from the blank were mostly more negative than the measured ones. This layer's mean shift is negative from the blank and positive from the stack with no layer, so the calculation doesn't show which way it moves a threshold.", "threshold_shift_of_all_cells_V": {"mean": -0.121, "standard_error": 0.074, "cells": 128, "mean_from_the_stack_with_no_layer": 0.144}, "r2SCAN": {"vacuum_step_hafnia_less_silica_eV": -0.745, "slab_gap_eV": 3.467, "highest_filled_state_shares": {"O": 0.95, "Si": 0.0, "Hf": 0.02, "Sc": 0.01, "W": 0.02}, "lowest_empty_state_shares": {"O": 0.39, "Si": 0.0, "Hf": 0.09, "Sc": 0.02, "W": 0.5}, "threshold_shift_V": -0.748, "largest_force_left_eV_per_angstrom": 0.1, "dopants": {"Sc": {"effective_coordination_number": 5.01, "oxygen_bond_angstrom": 2.058, "share_of_its_oxygens_on_Si": 0.33, "share_of_its_oxygens_on_Hf": 0.39}, "W": {"effective_coordination_number": 4.39, "oxygen_bond_angstrom": 1.828, "share_of_its_oxygens_on_Si": 0.15, "share_of_its_oxygens_on_Hf": 0.4}}, "Si_O_Si_bridges": 42, "oxygens_on_one_Si": 10, "O_O_bonds": 0}, "HSE06_on_that_structure": {"vacuum_step_hafnia_less_silica_eV": -0.856, "slab_gap_eV": 4.532}, "structure_from_the_learned_potentials": {"cell_angstrom": [10.5, 10.5, 30.0], "elements": "O Si Si O O Si Si O O Si O O Si O O O O O Si O O O O O O O O O Si O O Si O O O Si Si O O O Si O O O Si O O Si O O Si Si Si O Si O O O O Si O O Si Si Si O Si Si O O O O Hf Hf O Hf Hf O O O Hf Hf O O O O O O O O O O Hf O O O Hf Hf Hf O O O O O O Hf O Hf O O O O O O O O O Hf Hf Hf O O O Hf O O O Hf O O Hf Hf Hf O O Hf O O Hf O O Hf O Hf Sc O O O W O Sc O O W O O O O O O O Sc O O O W O W O Sc", "tags": "10001011111010010011000010101010111011110000100001011100011010100010011012111211221212221212222112122111222112121122222121111112121121222211112211111111111111111111111111", "positions_angstrom": [[10.311, 0.105, 10.194], [2.773, 7.508, 6.321], [5.548, 6.995, 7.125], [3.584, 1.217, 8.066], [2.685, 1.806, 10.428], [3.217, 6.475, 8.831], [10.418, 4.809, 10.782], [3.006, 3.023, 12.715], [4.479, 10.181, 10.04], [5.915, 10.433, 10.776], [8.188, 2.331, 9.745], [2.497, 7.604, 7.92], [1.784, 9.282, 13.43], [8.548, 8.969, 6.163], [0.393, 4.509, 6.899], [9.905, 8.836, 12.017], [6.854, 7.806, 7.637], [10.115, 5.268, 9.262], [3.892, 1.14, 9.617], [4.486, 7.728, 12.232], [9.142, 8.653, 8.733], [6.147, 5.694, 6.363], [2.276, 0.732, 5.933], [8.913, 0.657, 7.7], [1.296, 3.99, 10.882], [10.33, 0.14, 5.556], [1.553, 10.309, 12.203], [8.212, 4.478, 7.607], [10.433, 10.438, 11.834], [4.796, 1.503, 5.783], [9.202, 3.984, 11.446], [2.027, 4.667, 6.853], [2.945, 6.613, 10.424], [9.816, 0.948, 12.865], [5.282, 1.972, 10.051], [0.05, 9.358, 9.154], [5.378, 3.634, 9.808], [0.505, 9.344, 14.417], [5.958, 10.159, 12.288], [1.79, 7.788, 12.48], [6.69, 4.342, 7.064], [7.545, 0.778, 5.44], [4.416, 7.71, 6.169], [2.776, 3.269, 6.443], [7.855, 3.17, 11.135], [5.593, 3.934, 8.206], [2.401, 5.958, 5.885], [9.656, 5.201, 7.715], [9.346, 6.672, 7.104], [7.831, 0.794, 14.64], [8.824, 0.057, 6.168], [2.717, 3.277, 11.17], [0.416, 7.713, 11.46], [0.837, 8.192, 9.976], [1.202, 10.078, 6.261], [2.55, 5.073, 8.341], [4.798, 6.534, 8.485], [10.476, 6.196, 11.609], [3.955, 4.09, 10.411], [6.364, 1.635, 6.196], [6.643, 4.158, 10.644], [6.475, 1.238, 7.779], [7.228, 2.191, 14.066], [3.366, 1.736, 6.55], [7.773, 1.135, 8.762], [0.888, 9.844, 7.851], [3.248, 6.798, 12.023], [8.456, 7.984, 7.429], [6.737, 3.186, 5.952], [3.11, 5.53, 12.964], [7.215, 10.487, 9.845], [1.851, 8.677, 5.667], [4.762, 3.585, 20.163], [4.69, 2.309, 24.135], [6.432, 10.103, 20.928], [8.169, 3.619, 20.457], [1.296, 8.788, 20.457], [2.939, 1.161, 24.559], [8.243, 10.308, 19.014], [6.605, 8.53, 17.249], [2.937, 10.226, 23.031], [6.442, 10.225, 23.03], [4.63, 1.988, 18.291], [4.69, 3.562, 22.553], [3.119, 7.493, 20.588], [6.442, 8.852, 24.5], [9.94, 8.851, 24.511], [8.201, 8.814, 22.548], [6.436, 7.644, 20.19], [2.938, 6.413, 24.56], [3.151, 2.311, 20.452], [4.69, 0.837, 22.744], [9.937, 4.971, 23.036], [8.189, 6.09, 22.74], [6.441, 1.16, 24.558], [1.218, 9.965, 18.821], [8.068, 8.822, 20.441], [4.689, 7.56, 24.132], [2.786, 6.069, 19.208], [1.182, 8.814, 22.548], [8.192, 3.564, 22.551], [9.33, 6.321, 14.642], [3.773, 7.373, 17.93], [4.71, 9.974, 19.025], [1.189, 0.841, 22.742], [2.936, 4.973, 23.038], [4.688, 6.087, 22.745], [1.204, 3.33, 20.351], [6.418, 4.668, 20.936], [6.441, 3.602, 24.506], [3.171, 2.465, 15.274], [8.192, 0.84, 22.739], [0.974, 7.131, 19.373], [6.585, 2.375, 19.98], [1.188, 3.562, 22.556], [2.935, 8.853, 24.499], [6.44, 6.412, 24.558], [8.192, 2.307, 24.133], [6.44, 4.974, 23.035], [4.801, 8.605, 20.476], [4.691, 8.812, 22.548], [4.622, 7.551, 15.422], [2.884, 10.073, 20.852], [6.339, 0.669, 18.989], [6.887, 5.612, 13.402], [6.641, 0.796, 17.023], [9.698, 2.25, 20.093], [8.191, 7.56, 24.131], [1.073, 4.758, 18.85], [9.935, 3.6, 24.509], [10.146, 0.802, 18.636], [3.286, 8.706, 16.365], [1.186, 7.561, 24.132], [2.884, 4.767, 20.84], [9.936, 6.408, 24.56], [9.94, 10.222, 23.033], [9.939, 1.156, 24.56], [1.187, 6.088, 22.744], [2.975, 0.778, 19.023], [4.416, 4.89, 18.684], [5.258, 10.184, 15.35], [4.683, 1.46, 16.183], [2.939, 3.602, 24.511], [1.189, 2.307, 24.138], [10.264, 7.805, 15.72], [1.588, 7.814, 16.291], [9.054, 7.127, 19.95], [5.798, 2.436, 14.734], [2.916, 4.066, 14.376], [8.6, 4.634, 18.764], [9.795, 0.519, 14.947], [1.287, 4.398, 14.745], [7.308, 2.346, 12.412], [9.927, 5.895, 18.957], [1.337, 2.001, 18.816], [3.939, 4.958, 15.585], [7.013, 8.539, 14.529], [10.023, 1.24, 16.786], [3.129, 9.331, 14.246], [8.98, 9.403, 16.104], [8.249, 3.427, 14.592], [5.164, 8.801, 13.728], [10.01, 4.732, 20.909], [9.781, 6.568, 17.353], [9.997, 9.704, 20.898], [7.099, 9.597, 15.974], [3.192, 0.177, 16.99], [7.891, 5.252, 14.73], [6.94, 5.573, 16.208], [5.031, 6.149, 16.744]]}, "structure_after_r2SCAN": {"cell_angstrom": [10.5, 10.5, 30.0], "elements": "O Si Si O O Si Si O O Si O O Si O O O O O Si O O O O O O O O O Si O O Si O O O Si Si O O O Si O O O Si O O Si O O Si Si Si O Si O O O O Si O O Si Si Si O Si Si O O O O Hf Hf O Hf Hf O O O Hf Hf O O O O O O O O O O Hf O O O Hf Hf Hf O O O O O O Hf O Hf O O O O O O O O O Hf Hf Hf O O O Hf O O O Hf O O Hf Hf Hf O O Hf O O Hf O O Hf O Hf Sc O O O W O Sc O O W O O O O O O O Sc O O O W O W O Sc", "tags": "10001011111010010011000010101010111011110000100001011100011010100010011012111211221212221212222112122111222112121122222121111112121121222211112211111111111111111111111111", "positions_angstrom": [[10.353, 0.139, 10.147], [2.773, 7.508, 6.321], [5.548, 6.995, 7.125], [3.584, 1.217, 8.066], [2.678, 1.936, 10.392], [3.217, 6.475, 8.831], [10.512, 4.915, 10.778], [3.094, 3.096, 12.723], [4.453, 10.245, 10.066], [5.884, 10.722, 10.736], [8.267, 2.39, 9.629], [2.497, 7.604, 7.92], [2.167, 9.46, 13.225], [8.548, 8.969, 6.163], [0.393, 4.509, 6.899], [10.14, 8.967, 12.086], [6.854, 7.806, 7.637], [10.115, 5.268, 9.262], [3.831, 1.165, 9.622], [4.717, 7.763, 12.036], [9.142, 8.653, 8.733], [6.147, 5.694, 6.363], [2.276, 0.732, 5.933], [8.913, 0.657, 7.7], [1.398, 4.13, 10.89], [10.33, 0.14, 5.556], [1.836, 10.348, 11.918], [8.212, 4.478, 7.607], [10.687, 10.545, 11.756], [4.796, 1.503, 5.783], [9.306, 4.063, 11.405], [2.027, 4.667, 6.853], [2.974, 6.626, 10.413], [10.237, 1.172, 12.744], [5.306, 1.954, 10.097], [0.05, 9.358, 9.154], [5.444, 3.653, 9.812], [0.968, 9.648, 14.278], [5.981, 10.463, 12.25], [2.01, 7.876, 12.442], [6.69, 4.342, 7.064], [7.545, 0.778, 5.44], [4.416, 7.71, 6.169], [2.776, 3.269, 6.443], [8.002, 3.233, 11.015], [5.593, 3.934, 8.206], [2.401, 5.958, 5.885], [9.656, 5.201, 7.715], [9.346, 6.672, 7.104], [8.234, 0.911, 14.445], [8.824, 0.057, 6.168], [2.782, 3.372, 11.195], [0.578, 7.8, 11.492], [0.878, 8.222, 9.964], [1.202, 10.078, 6.261], [2.55, 5.073, 8.341], [4.798, 6.534, 8.485], [10.584, 6.296, 11.611], [4.045, 4.128, 10.418], [6.364, 1.635, 6.196], [6.735, 4.179, 10.588], [6.475, 1.238, 7.779], [7.625, 2.298, 13.89], [3.366, 1.736, 6.55], [7.773, 1.135, 8.762], [0.888, 9.844, 7.851], [3.438, 6.867, 11.965], [8.456, 7.984, 7.429], [6.737, 3.186, 5.952], [3.316, 5.612, 12.918], [7.215, 10.55, 9.852], [1.851, 8.677, 5.667], [5.353, 3.844, 19.844], [5.288, 2.584, 23.809], [7.014, 10.357, 20.611], [8.749, 3.868, 20.14], [1.886, 9.013, 20.148], [3.537, 1.436, 24.233], [8.789, 10.504, 18.708], [7.074, 8.493, 16.888], [3.535, 10.502, 22.706], [7.04, 10.5, 22.704], [5.19, 2.203, 18.004], [5.288, 3.837, 22.227], [3.695, 7.738, 20.281], [7.04, 9.127, 24.174], [10.538, 9.126, 24.185], [8.799, 9.089, 22.222], [7.011, 7.893, 19.888], [3.535, 6.688, 24.234], [3.738, 2.579, 20.15], [5.288, 1.112, 22.418], [10.535, 5.246, 22.71], [8.787, 6.365, 22.414], [7.039, 1.435, 24.232], [1.794, 10.17, 18.528], [8.644, 9.044, 20.134], [5.287, 7.835, 23.806], [3.346, 6.309, 18.902], [1.779, 9.089, 22.222], [8.79, 3.839, 22.225], [9.792, 6.478, 14.386], [4.308, 7.627, 17.644], [5.285, 10.209, 18.722], [1.787, 1.116, 22.417], [3.534, 5.248, 22.712], [5.286, 6.362, 22.419], [1.792, 3.584, 20.046], [7.008, 4.928, 20.609], [7.039, 3.877, 24.18], [3.595, 2.62, 15.21], [8.79, 1.116, 22.414], [1.542, 7.349, 19.094], [7.178, 2.646, 19.631], [1.786, 3.837, 22.23], [3.533, 9.128, 24.174], [7.037, 6.687, 24.232], [8.79, 2.582, 23.807], [7.037, 5.249, 22.709], [5.373, 8.844, 20.161], [5.288, 9.087, 22.222], [5.043, 7.67, 15.109], [3.466, 10.321, 20.545], [6.908, 0.899, 18.716], [7.36, 5.78, 13.112], [7.117, 0.846, 16.752], [10.265, 2.489, 19.867], [8.789, 7.835, 23.805], [1.656, 4.987, 18.52], [10.533, 3.874, 24.184], [10.697, 0.993, 18.469], [3.775, 8.894, 16.071], [1.784, 7.836, 23.806], [3.47, 5.027, 20.524], [10.534, 6.683, 24.234], [10.538, 10.497, 22.707], [10.537, 1.432, 24.235], [1.785, 6.363, 22.418], [3.529, 1.01, 18.753], [4.999, 5.148, 18.372], [5.665, 10.238, 15.161], [5.158, 1.574, 15.968], [3.537, 3.877, 24.185], [1.786, 2.582, 23.812], [10.75, 7.989, 15.427], [2.09, 7.979, 15.956], [9.616, 7.352, 19.641], [6.219, 2.61, 14.569], [3.203, 4.209, 14.374], [9.206, 4.833, 18.424], [10.214, 0.743, 14.816], [1.608, 4.507, 14.888], [7.538, 2.331, 12.248], [10.502, 6.114, 18.658], [1.883, 2.208, 18.578], [4.293, 5.153, 15.467], [7.461, 8.707, 14.179], [10.47, 1.447, 16.634], [3.559, 9.523, 13.945], [9.415, 9.546, 15.85], [8.682, 3.538, 14.303], [5.544, 8.872, 13.465], [10.601, 5.008, 20.581], [10.331, 6.814, 17.069], [10.587, 9.985, 20.553], [7.537, 9.67, 15.69], [3.664, 0.349, 16.758], [8.368, 5.383, 14.428], [7.421, 5.693, 15.9], [5.553, 6.36, 16.487]]}, "run_times": ["melt and quench of 2 cells with the learned potential PET-MAD, 64 runs (170 atoms): 4,254 to 5,451 s each on 4 vCPUs (AMD EPYC).", "r²SCAN relaxation, 128 runs (170 atoms): 150 to 1,060 s each on 16 vCPUs (AMD EPYC, Intel Xeon).", "HSE06 single point, 4 runs (170 atoms): 448 to 1,343 s each on 16 vCPUs (AMD EPYC, Intel Xeon)."]}